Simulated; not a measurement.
{"material": "amorphous Lu₂O₃ on GaN", "family": "amorphous insulators on GaN and silicon carbide", "design": {"channel": "GaN", "host": "Lu", "guest": null, "share": 0.3, "nitrogen": 0}, "what": "one periodic stack of amorphous Lu₂O₃ and GaN(0001), with two interfaces", "formula": "Ga120Lu42H18N120O72", "method": "Quenched from the melt with the learned potential PET-MAD, and partly relaxed in r²SCAN with the channel's inner planes held. The barriers use this stack's line-up, HSE06 edges for the channel, and dielectric-dependent PBE0 edges for the vibrating glass. The channel is two mirrored halves, whose backs are capped with hydrogen and face each other across a gap.", "check_against_measurements": {"summary": "Barriers for holes were compared with 18 photoemission values from three groups, mostly of simple oxides on GaN. A change of insulator within one group's values was 0.63 eV off, against 1.03 eV for predicting no change, but among the metal oxides alone it was hardly better than predicting no change. Barriers for electrons failed the same check (1.6 eV off, no better than no change), and oxynitrides, the interface's own dipole and the other properties are unchecked.", "properties": {"barrier for holes": {"bar": "missed, with an error in a change of 0.63 eV, where 0.5 was allowed and predicting no change gives 1.03", "least_change_taken_as_resolved": "0.65 eV"}}, "failed": {"barrier for electrons": "an error in a change of 1.63 eV, against a bar of 0.50 and 1.60 for predicting no change"}}, "known_limit": "Against 12 measured cases on GaN and SiC, ten of this method's conduction edges were within about 0.8 eV, as often high as low. MgO's was about 3 eV too low, and that of an oxide of Al and Ti 1.5 eV too high. So a change in the barrier for electrons between insulators was no better than predicting none.", "caveats": ["By our own rule, a cell is partly crystallised if its cations' strongest Bragg peak is over half a perfect crystal's. Glassy ones have 0.15 to 0.4 of it, and some lie between.", "The hybrid's gaps of these glasses can miss those of real films by about 2 eV either way. Silica's is 9.9 eV against a measured 8.9 (Afanas'ev and Stesmans, 2000), and MgO's barriers on GaN are 2.3 eV for holes and 0.1 for electrons, against a measured 1.2 and 2.8 (Supardan and colleagues, 2019)."], "quench_ps": 13.8, "partly_crystallised": false, "strongest_bragg_peak_of_the_cations": 0.432, "barriers_ev": {"electrons": 0.53, "holes": 1.811}, "r2scan_gap_at_one_k_point_ev": 2.266, "largest_force_left_ev_angstrom": 0.121, "structure_from_learned_potential": {"lattice_angstrom": [[9.567, 5.524, 0.0], [-9.567, 5.524, 0.0], [0.0, 0.0, 45.142]], "sites_fractional": [["Ga", 0.9981, 0.4964, 0.6215], ["Ga", 0.1637, 0.8289, 0.623], ["Ga", 0.9985, 0.9966, 0.6205], ["Ga", 0.1649, 0.3286, 0.6231], ["Ga", 0.3303, 0.6625, 0.6206], ["Ga", 0.3277, 0.1608, 0.6199], ["Ga", 0.4963, 0.4962, 0.6211], ["Ga", 0.665, 0.8302, 0.6209], ["Ga", 0.4963, 0.9949, 0.619], ["Ga", 0.6631, 0.3285, 0.6215], ["Ga", 0.8281, 0.6603, 0.621], ["Ga", 0.8307, 0.1628, 0.6202], ["N", 0.1639, 0.6638, 0.6075], ["N", 0.3274, 0.9932, 0.6066], ["N", 0.1627, 0.1637, 0.6068], ["N", 0.3294, 0.4953, 0.6073], ["N", 0.4976, 0.8281, 0.6065], ["N", 0.4972, 0.3292, 0.6073], ["N", 0.6634, 0.6632, 0.6071], ["N", 0.8319, 0.9966, 0.6068], ["N", 0.6643, 0.1639, 0.6067], ["N", 0.8302, 0.4946, 0.6074], ["N", 0.9969, 0.8284, 0.6078], ["N", 0.0, 0.3303, 0.6076], ["Ga", 0.1664, 0.6668, 0.5643], ["Ga", 0.3319, 0.9986, 0.5637], ["Ga", 0.166, 0.1668, 0.5639], ["Ga", 0.3326, 0.4991, 0.5642], ["Ga", 0.4998, 0.8323, 0.5636], ["Ga", 0.5, 0.333, 0.564], ["Ga", 0.6663, 0.6663, 0.564], ["Ga", 0.8333, 0.9995, 0.5638], ["Ga", 0.6667, 0.1669, 0.5637], ["Ga", 0.8331, 0.4993, 0.5641], ["Ga", 0.0001, 0.8327, 0.5643], ["Ga", 0.0008, 0.3333, 0.5643], ["N", 0.0, 0.5, 0.5498], ["N", 0.1667, 0.8333, 0.5498], ["N", 0.0, 0.0, 0.5498], ["N", 0.1667, 0.3333, 0.5498], ["N", 0.3333, 0.6667, 0.5498], ["N", 0.3333, 0.1667, 0.5498], ["N", 0.5, 0.5, 0.5498], ["N", 0.6667, 0.8333, 0.5498], ["N", 0.5, 0.0, 0.5498], ["N", 0.6667, 0.3333, 0.5498], ["N", 0.8333, 0.6667, 0.5498], ["N", 0.8333, 0.1667, 0.5498], ["Ga", 0.0, 0.5, 0.5065], ["Ga", 0.1667, 0.8333, 0.5065], ["Ga", 0.0, 0.0, 0.5065], ["Ga", 0.1667, 0.3333, 0.5065], ["Ga", 0.3333, 0.6667, 0.5065], ["Ga", 0.3333, 0.1667, 0.5065], ["Ga", 0.5, 0.5, 0.5065], ["Ga", 0.6667, 0.8333, 0.5065], ["Ga", 0.5, 0.0, 0.5065], ["Ga", 0.6667, 0.3333, 0.5065], ["Ga", 0.8333, 0.6667, 0.5065], ["Ga", 0.8333, 0.1667, 0.5065], ["N", 0.1667, 0.6667, 0.4923], ["N", 0.3333, 1.0, 0.4923], ["N", 0.1667, 0.1667, 0.4923], ["N", 0.3333, 0.5, 0.4923], ["N", 0.5, 0.8333, 0.4923], ["N", 0.5, 0.3333, 0.4923], ["N", 0.6667, 0.6667, 0.4923], ["N", 0.8333, 1.0, 0.4923], ["N", 0.6667, 0.1667, 0.4923], ["N", 0.8333, 0.5, 0.4923], ["N", 0.0, 0.8333, 0.4923], ["N", 1.0, 0.3333, 0.4923], ["Ga", 0.1667, 0.6667, 0.4489], ["Ga", 0.3333, 1.0, 0.4489], ["Ga", 0.1667, 0.1667, 0.4489], ["Ga", 0.3333, 0.5, 0.4489], ["Ga", 0.5, 0.8333, 0.4489], ["Ga", 0.5, 0.3333, 0.4489], ["Ga", 0.6667, 0.6667, 0.4489], ["Ga", 0.8333, 1.0, 0.4489], ["Ga", 0.6667, 0.1667, 0.4489], ["Ga", 0.8333, 0.5, 0.4489], ["Ga", 0.0, 0.8333, 0.4489], ["Ga", 1.0, 0.3333, 0.4489], ["N", 0.0, 0.5, 0.4348], ["N", 0.1667, 0.8333, 0.4348], ["N", 0.0, 0.0, 0.4348], ["N", 0.1667, 0.3333, 0.4348], ["N", 0.3333, 0.6667, 0.4348], ["N", 0.3333, 0.1667, 0.4348], ["N", 0.5, 0.5, 0.4348], ["N", 0.6667, 0.8333, 0.4348], ["N", 0.5, 0.0, 0.4348], ["N", 0.6667, 0.3333, 0.4348], ["N", 0.8333, 0.6667, 0.4348], ["N", 0.8333, 0.1667, 0.4348], ["Ga", 0.0, 0.5, 0.3914], ["Ga", 0.1667, 0.8333, 0.3914], ["Ga", 0.0, 0.0, 0.3914], ["Ga", 0.1667, 0.3333, 0.3914], ["Ga", 0.3333, 0.6667, 0.3914], ["Ga", 0.3333, 0.1667, 0.3914], ["Ga", 0.5, 0.5, 0.3914], ["Ga", 0.6667, 0.8333, 0.3914], ["Ga", 0.5, 0.0, 0.3914], ["Ga", 0.6667, 0.3333, 0.3914], ["Ga", 0.8333, 0.6667, 0.3914], ["Ga", 0.8333, 0.1667, 0.3914], ["N", 0.1667, 0.6667, 0.3772], ["N", 0.3333, 1.0, 0.3772], ["N", 0.1667, 0.1667, 0.3772], ["N", 0.3333, 0.5, 0.3772], ["N", 0.5, 0.8333, 0.3772], ["N", 0.5, 0.3333, 0.3772], ["N", 0.6667, 0.6667, 0.3772], ["N", 0.8333, 1.0, 0.3772], ["N", 0.6667, 0.1667, 0.3772], ["N", 0.8333, 0.5, 0.3772], ["N", 0.0, 0.8333, 0.3772], ["N", 1.0, 0.3333, 0.3772], ["H", 0.3333, 1.0, 0.3546], ["H", 0.1667, 0.1667, 0.3546], ["H", 0.3333, 0.5, 0.3546], ["H", 0.5, 0.8333, 0.3546], ["H", 0.6667, 0.6667, 0.3546], ["H", 0.6667, 0.1667, 0.3546], ["H", 0.8333, 0.5, 0.3546], ["H", 0.0, 0.8333, 0.3546], ["H", 1.0, 0.3333, 0.3546], ["Ga", 0.0044, 0.4992, 0.0002], ["Ga", 0.1676, 0.8353, 0.9994], ["Ga", 0.0027, 0.0068, 0.9998], ["Ga", 0.1676, 0.3354, 0.0019], ["Ga", 0.3384, 0.6743, 0.0009], ["Ga", 0.336, 0.1703, 0.0023], ["Ga", 0.496, 0.4997, 0.9992], ["Ga", 0.6702, 0.8375, 0.9986], ["Ga", 0.5047, 0.0046, 0.9989], ["Ga", 0.6661, 0.3376, 0.0005], ["Ga", 0.8333, 0.6682, 0.0007], ["Ga", 0.8319, 0.1687, 0.9995], ["N", 0.1681, 0.6696, 0.0143], ["N", 0.3353, 0.0002, 0.0138], ["N", 0.1683, 0.1693, 0.0153], ["N", 0.3338, 0.5042, 0.0146], ["N", 0.506, 0.8397, 0.0142], ["N", 0.5014, 0.3381, 0.0153], ["N", 0.6652, 0.6673, 0.0132], ["N", 0.8338, 0.0032, 0.0141], ["N", 0.667, 0.1707, 0.0141], ["N", 0.838, 0.5033, 0.0139], ["N", 0.0008, 0.8369, 0.0135], ["N", 0.9994, 0.3327, 0.0148], ["Ga", 0.1668, 0.6671, 0.0574], ["Ga", 0.3339, 0.9995, 0.0573], ["Ga", 0.1665, 0.1666, 0.058], ["Ga", 0.3338, 0.5006, 0.0576], ["Ga", 0.5015, 0.8347, 0.0573], ["Ga", 0.5006, 0.3345, 0.0579], ["Ga", 0.6661, 0.6669, 0.0569], ["Ga", 0.8332, 0.0003, 0.0571], ["Ga", 0.6666, 0.1669, 0.0573], ["Ga", 0.8341, 0.5004, 0.0573], ["Ga", 0.0005, 0.8341, 0.0571], ["Ga", 0.9995, 0.333, 0.0577], ["N", 0.0, 0.5, 0.0717], ["N", 0.1667, 0.8333, 0.0717], ["N", 0.0, 0.0, 0.0717], ["N", 0.1667, 0.3333, 0.0717], ["N", 0.3333, 0.6667, 0.0717], ["N", 0.3333, 0.1667, 0.0717], ["N", 0.5, 0.5, 0.0717], ["N", 0.6667, 0.8333, 0.0717], ["N", 0.5, 0.0, 0.0717], ["N", 0.6667, 0.3333, 0.0717], ["N", 0.8333, 0.6667, 0.0717], ["N", 0.8333, 0.1667, 0.0717], ["Ga", 0.0, 0.5, 0.1151], ["Ga", 0.1667, 0.8333, 0.1151], ["Ga", 0.0, 0.0, 0.1151], ["Ga", 0.1667, 0.3333, 0.1151], ["Ga", 0.3333, 0.6667, 0.1151], ["Ga", 0.3333, 0.1667, 0.1151], ["Ga", 0.5, 0.5, 0.1151], ["Ga", 0.6667, 0.8333, 0.1151], ["Ga", 0.5, 0.0, 0.1151], ["Ga", 0.6667, 0.3333, 0.1151], ["Ga", 0.8333, 0.6667, 0.1151], ["Ga", 0.8333, 0.1667, 0.1151], ["N", 0.1667, 0.6667, 0.1292], ["N", 0.3333, 1.0, 0.1292], ["N", 0.1667, 0.1667, 0.1292], ["N", 0.3333, 0.5, 0.1292], ["N", 0.5, 0.8333, 0.1292], ["N", 0.5, 0.3333, 0.1292], ["N", 0.6667, 0.6667, 0.1292], ["N", 0.8333, 1.0, 0.1292], ["N", 0.6667, 0.1667, 0.1292], ["N", 0.8333, 0.5, 0.1292], ["N", 0.0, 0.8333, 0.1292], ["N", 1.0, 0.3333, 0.1292], ["Ga", 0.1667, 0.6667, 0.1726], ["Ga", 0.3333, 1.0, 0.1726], ["Ga", 0.1667, 0.1667, 0.1726], ["Ga", 0.3333, 0.5, 0.1726], ["Ga", 0.5, 0.8333, 0.1726], ["Ga", 0.5, 0.3333, 0.1726], ["Ga", 0.6667, 0.6667, 0.1726], ["Ga", 0.8333, 1.0, 0.1726], ["Ga", 0.6667, 0.1667, 0.1726], ["Ga", 0.8333, 0.5, 0.1726], ["Ga", 0.0, 0.8333, 0.1726], ["Ga", 1.0, 0.3333, 0.1726], ["N", 0.0, 0.5, 0.1868], ["N", 0.1667, 0.8333, 0.1868], ["N", 0.0, 0.0, 0.1868], ["N", 0.1667, 0.3333, 0.1868], ["N", 0.3333, 0.6667, 0.1868], ["N", 0.3333, 0.1667, 0.1868], ["N", 0.5, 0.5, 0.1868], ["N", 0.6667, 0.8333, 0.1868], ["N", 0.5, 0.0, 0.1868], ["N", 0.6667, 0.3333, 0.1868], ["N", 0.8333, 0.6667, 0.1868], ["N", 0.8333, 0.1667, 0.1868], ["Ga", 0.0, 0.5, 0.2301], ["Ga", 0.1667, 0.8333, 0.2301], ["Ga", 0.0, 0.0, 0.2301], ["Ga", 0.1667, 0.3333, 0.2301], ["Ga", 0.3333, 0.6667, 0.2301], ["Ga", 0.3333, 0.1667, 0.2301], ["Ga", 0.5, 0.5, 0.2301], ["Ga", 0.6667, 0.8333, 0.2301], ["Ga", 0.5, 0.0, 0.2301], ["Ga", 0.6667, 0.3333, 0.2301], ["Ga", 0.8333, 0.6667, 0.2301], ["Ga", 0.8333, 0.1667, 0.2301], ["N", 0.1667, 0.6667, 0.2443], ["N", 0.3333, 1.0, 0.2443], ["N", 0.1667, 0.1667, 0.2443], ["N", 0.3333, 0.5, 0.2443], ["N", 0.5, 0.8333, 0.2443], ["N", 0.5, 0.3333, 0.2443], ["N", 0.6667, 0.6667, 0.2443], ["N", 0.8333, 1.0, 0.2443], ["N", 0.6667, 0.1667, 0.2443], ["N", 0.8333, 0.5, 0.2443], ["N", 0.0, 0.8333, 0.2443], ["N", 1.0, 0.3333, 0.2443], ["H", 0.3333, 1.0, 0.2669], ["H", 0.1667, 0.1667, 0.2669], ["H", 0.3333, 0.5, 0.2669], ["H", 0.5, 0.8333, 0.2669], ["H", 0.6667, 0.6667, 0.2669], ["H", 0.6667, 0.1667, 0.2669], ["H", 0.8333, 0.5, 0.2669], ["H", 0.0, 0.8333, 0.2669], ["H", 1.0, 0.3333, 0.2669], ["O", 0.3561, 0.6923, 0.9605], ["O", 0.8103, 0.4766, 0.9098], ["Lu", 0.6316, 0.3898, 0.8089], ["Lu", 0.1447, 0.6466, 0.6916], ["O", 0.1001, 0.7703, 0.8488], ["O", 0.006, 0.2334, 0.8412], ["Lu", 0.019, 0.8655, 0.7571], ["Lu", 0.8405, 0.049, 0.868], ["Lu", 0.532, 0.629, 0.8775], ["Lu", 0.3388, 0.4955, 0.6896], ["Lu", 0.7361, 0.2664, 0.929], ["O", 0.8118, 0.8473, 0.7748], ["Lu", 0.8777, 0.5353, 0.7462], ["O", 0.8666, 0.1726, 0.7214], ["O", 0.1649, 0.8346, 0.9578], ["O", 0.4756, 0.4808, 0.9582], ["O", 0.5113, 0.0109, 0.9572], ["O", 0.6058, 0.7385, 0.8349], ["O", 0.6917, 0.6914, 0.9057], ["O", 0.6673, 0.3577, 0.9604], ["O", 0.4705, 0.423, 0.896], ["Lu", 0.4153, 0.2373, 0.8739], ["O", 0.3856, 0.6623, 0.9], ["O", 0.2139, 0.3293, 0.7235], ["Lu", 0.8466, 0.3214, 0.6888], ["Lu", 0.0646, 0.3445, 0.7493], ["Lu", 0.9904, 0.1848, 0.9332], ["O", 0.5487, 0.1954, 0.9022], ["O", 0.2462, 0.3324, 0.7874], ["O", 0.9954, 0.4887, 0.6624], ["O", 0.7331, 0.5583, 0.8414], ["O", 0.3123, 0.138, 0.6601], ["O", 0.3382, 0.1735, 0.962], ["Lu", 0.3835, 0.3279, 0.7529], ["Lu", 0.853, 0.8489, 0.9329], ["Lu", 0.2705, 0.7427, 0.8722], ["O", 0.4933, 0.4934, 0.6619], ["O", 0.7901, 0.653, 0.7243], ["O", 0.3785, 0.9117, 0.9004], ["Lu", 0.5013, 0.8426, 0.6865], ["Lu", 0.2112, 0.5309, 0.9345], ["Lu", 0.8351, 0.0051, 0.6871], ["O", 0.5703, 0.5103, 0.782], ["O", 0.9989, 0.025, 0.9595], ["O", 0.9453, 0.1815, 0.7818], ["O", 0.6445, 0.9424, 0.8911], ["O", 0.2419, 0.5784, 0.8402], ["O", 0.8119, 0.646, 0.662], ["Lu", 0.3188, 0.5371, 0.8013], ["Lu", 0.3147, 0.3082, 0.9337], ["O", 0.485, 0.9862, 0.6594], ["O", 0.4685, 0.212, 0.7791], ["Lu", 0.8614, 0.2667, 0.8138], ["O", 0.9337, 0.6748, 0.7858], ["O", 0.0008, 0.4646, 0.7219], ["O", 0.5264, 0.2098, 0.8381], ["O", 0.8271, 0.1582, 0.661], ["Lu", 0.0963, 0.6544, 0.809], ["Lu", 0.6502, 0.509, 0.9323], ["O", 0.9789, 0.7755, 0.9018], ["Lu", 0.3929, 0.831, 0.752], ["O", 0.9406, 0.4594, 0.839], ["O", 0.6818, 0.8451, 0.9575], ["O", 0.1815, 0.3214, 0.664], ["Lu", 0.7937, 0.7479, 0.8177], ["Lu", 0.6037, 0.1845, 0.7513], ["Lu", 0.3317, 0.0383, 0.8093], ["O", 0.0621, 0.7411, 0.7241], ["O", 0.3331, 0.6848, 0.7168], ["O", 0.2385, 0.116, 0.8418], ["O", 0.6673, 0.8454, 0.6617], ["Lu", 0.7909, 0.0149, 0.755], ["Lu", 0.4722, 0.1396, 0.6849], ["Lu", 0.1803, 0.158, 0.6918], ["O", 0.3289, 0.6602, 0.6621], ["O", 0.0971, 0.5852, 0.8988], ["O", 0.4708, 0.7207, 0.7778], ["Lu", 0.0945, 0.1419, 0.8114], ["O", 0.1693, 0.3396, 0.9606], ["O", 0.9965, 0.9916, 0.6622], ["O", 0.26, 0.8391, 0.7844], ["O", 0.6109, 0.0132, 0.7741], ["O", 0.4965, 0.5067, 0.7212], ["O", 0.9316, 0.9409, 0.8394], ["O", 0.7099, 0.0789, 0.8349], ["O", 0.7034, 0.3555, 0.7198], ["Lu", 0.5189, 0.8451, 0.9318], ["O", 0.7699, 0.3504, 0.7808], ["O", 0.2553, 0.1094, 0.9038], ["O", 0.1383, 0.8046, 0.6641], ["O", 0.0291, 0.5016, 0.9592], ["O", 0.9564, 0.0191, 0.9008], ["Lu", 0.0856, 0.9573, 0.8749], ["O", 0.1696, 0.3509, 0.9053], ["Lu", 0.3354, 0.0134, 0.9363], ["Lu", 0.9994, 0.6521, 0.9365], ["Lu", 0.5542, 0.0543, 0.8709], ["O", 0.6636, 0.8654, 0.7212], ["O", 0.3658, 0.1916, 0.7179], ["Lu", 0.0648, 0.3996, 0.8715], ["Lu", 0.6505, 0.4963, 0.6899], ["O", 0.4893, 0.0052, 0.72], ["O", 0.4107, 0.9067, 0.8382], ["O", 0.9931, 0.9776, 0.7188], ["O", 0.6551, 0.3188, 0.6635], ["O", 0.8329, 0.669, 0.9586], ["O", 0.8776, 0.2357, 0.8957], ["Lu", 0.6286, 0.6769, 0.7489], ["Lu", 0.9693, 0.8035, 0.6879], ["O", 0.1581, 0.0306, 0.783], ["Lu", 0.9014, 0.591, 0.8707], ["Lu", 0.5601, 0.8841, 0.8142], ["O", 0.1366, 0.5176, 0.7805], ["O", 0.8317, 0.1848, 0.9586]]}, "structure_after_r2scan": {"lattice_angstrom": [[9.567, 5.524, 0.0], [-9.567, 5.524, 0.0], [0.0, 0.0, 45.142]], "sites_fractional": [["Ga", 0.9966, 0.4972, 0.6215], ["Ga", 0.1611, 0.829, 0.6232], ["Ga", 0.9965, 0.9969, 0.621], ["Ga", 0.1637, 0.3292, 0.6234], ["Ga", 0.3279, 0.6624, 0.6209], ["Ga", 0.3265, 0.1616, 0.6205], ["Ga", 0.4943, 0.4972, 0.621], ["Ga", 0.6626, 0.8307, 0.6206], ["Ga", 0.4942, 0.9957, 0.6196], ["Ga", 0.6605, 0.3283, 0.6212], ["Ga", 0.8263, 0.6604, 0.6204], ["Ga", 0.8297, 0.1642, 0.62], ["N", 0.1623, 0.6645, 0.6075], ["N", 0.3257, 0.994, 0.607], ["N", 0.1611, 0.1637, 0.6072], ["N", 0.3275, 0.4957, 0.6074], ["N", 0.4951, 0.8288, 0.6067], ["N", 0.4952, 0.33, 0.6073], ["N", 0.6616, 0.6638, 0.6069], ["N", 0.8307, 0.9975, 0.6069], ["N", 0.6624, 0.1638, 0.6068], ["N", 0.8284, 0.4945, 0.6072], ["N", 0.9951, 0.8293, 0.6078], ["N", 0.9991, 0.3312, 0.6077], ["Ga", 0.1662, 0.6669, 0.5643], ["Ga", 0.3317, 0.9988, 0.564], ["Ga", 0.1659, 0.1669, 0.5641], ["Ga", 0.3322, 0.4992, 0.5642], ["Ga", 0.4993, 0.8325, 0.5638], ["Ga", 0.4996, 0.3331, 0.5641], ["Ga", 0.6659, 0.6664, 0.5639], ["Ga", 0.8333, 0.9997, 0.5638], ["Ga", 0.6663, 0.1667, 0.5637], ["Ga", 0.8329, 0.4992, 0.564], ["Ga", 1.0, 0.833, 0.5643], ["Ga", 0.0009, 0.3335, 0.5644], ["N", 0.0, 0.5, 0.5498], ["N", 0.1667, 0.8333, 0.5498], ["N", 0.0, 0.0, 0.5498], ["N", 0.1667, 0.3333, 0.5498], ["N", 0.3333, 0.6667, 0.5498], ["N", 0.3333, 0.1667, 0.5498], ["N", 0.5, 0.5, 0.5498], ["N", 0.6667, 0.8333, 0.5498], ["N", 0.5, 0.0, 0.5498], ["N", 0.6667, 0.3333, 0.5498], ["N", 0.8333, 0.6667, 0.5498], ["N", 0.8333, 0.1667, 0.5498], ["Ga", 0.0, 0.5, 0.5065], ["Ga", 0.1667, 0.8333, 0.5065], ["Ga", 0.0, 0.0, 0.5065], ["Ga", 0.1667, 0.3333, 0.5065], ["Ga", 0.3333, 0.6667, 0.5065], ["Ga", 0.3333, 0.1667, 0.5065], ["Ga", 0.5, 0.5, 0.5065], ["Ga", 0.6667, 0.8333, 0.5065], ["Ga", 0.5, 0.0, 0.5065], ["Ga", 0.6667, 0.3333, 0.5065], ["Ga", 0.8333, 0.6667, 0.5065], ["Ga", 0.8333, 0.1667, 0.5065], ["N", 0.1667, 0.6667, 0.4923], ["N", 0.3333, 1.0, 0.4923], ["N", 0.1667, 0.1667, 0.4923], ["N", 0.3333, 0.5, 0.4923], ["N", 0.5, 0.8333, 0.4923], ["N", 0.5, 0.3333, 0.4923], ["N", 0.6667, 0.6667, 0.4923], ["N", 0.8333, 1.0, 0.4923], ["N", 0.6667, 0.1667, 0.4923], ["N", 0.8333, 0.5, 0.4923], ["N", 0.0, 0.8333, 0.4923], ["N", 1.0, 0.3333, 0.4923], ["Ga", 0.1667, 0.6667, 0.4489], ["Ga", 0.3333, 1.0, 0.4489], ["Ga", 0.1667, 0.1667, 0.4489], ["Ga", 0.3333, 0.5, 0.4489], ["Ga", 0.5, 0.8333, 0.4489], ["Ga", 0.5, 0.3333, 0.4489], ["Ga", 0.6667, 0.6667, 0.4489], ["Ga", 0.8333, 1.0, 0.4489], ["Ga", 0.6667, 0.1667, 0.4489], ["Ga", 0.8333, 0.5, 0.4489], ["Ga", 0.0, 0.8333, 0.4489], ["Ga", 1.0, 0.3333, 0.4489], ["N", 0.0, 0.5, 0.4348], ["N", 0.1667, 0.8333, 0.4348], ["N", 0.0, 0.0, 0.4348], ["N", 0.1667, 0.3333, 0.4348], ["N", 0.3333, 0.6667, 0.4348], ["N", 0.3333, 0.1667, 0.4348], ["N", 0.5, 0.5, 0.4348], ["N", 0.6667, 0.8333, 0.4348], ["N", 0.5, 0.0, 0.4348], ["N", 0.6667, 0.3333, 0.4348], ["N", 0.8333, 0.6667, 0.4348], ["N", 0.8333, 0.1667, 0.4348], ["Ga", 0.0, 0.5, 0.3914], ["Ga", 0.1667, 0.8333, 0.3914], ["Ga", 0.0, 0.0, 0.3914], ["Ga", 0.1667, 0.3333, 0.3914], ["Ga", 0.3333, 0.6667, 0.3914], ["Ga", 0.3333, 0.1667, 0.3914], ["Ga", 0.5, 0.5, 0.3914], ["Ga", 0.6667, 0.8333, 0.3914], ["Ga", 0.5, 0.0, 0.3914], ["Ga", 0.6667, 0.3333, 0.3914], ["Ga", 0.8333, 0.6667, 0.3914], ["Ga", 0.8333, 0.1667, 0.3914], ["N", 0.1667, 0.6667, 0.3772], ["N", 0.3333, 1.0, 0.3772], ["N", 0.1667, 0.1667, 0.3772], ["N", 0.3333, 0.5, 0.3772], ["N", 0.5, 0.8333, 0.3772], ["N", 0.5, 0.3333, 0.3772], ["N", 0.6667, 0.6667, 0.3772], ["N", 0.8333, 1.0, 0.3772], ["N", 0.6667, 0.1667, 0.3772], ["N", 0.8333, 0.5, 0.3772], ["N", 0.0, 0.8333, 0.3772], ["N", 1.0, 0.3333, 0.3772], ["H", 0.3333, 1.0, 0.3546], ["H", 0.1667, 0.1667, 0.3546], ["H", 0.3333, 0.5, 0.3546], ["H", 0.5, 0.8333, 0.3546], ["H", 0.6667, 0.6667, 0.3546], ["H", 0.6667, 0.1667, 0.3546], ["H", 0.8333, 0.5, 0.3546], ["H", 0.0, 0.8333, 0.3546], ["H", 1.0, 0.3333, 0.3546], ["Ga", 0.0085, 0.5007, 0.0004], ["Ga", 0.1717, 0.8371, 0.9996], ["Ga", 0.0055, 0.0076, 0.0001], ["Ga", 0.1713, 0.3363, 0.0021], ["Ga", 0.3422, 0.6758, 0.0013], ["Ga", 0.3392, 0.1707, 0.0023], ["Ga", 0.4998, 0.5006, 0.9993], ["Ga", 0.6745, 0.8384, 0.9989], ["Ga", 0.5084, 0.0053, 0.9991], ["Ga", 0.6695, 0.3383, 0.0002], ["Ga", 0.8374, 0.6693, 0.0007], ["Ga", 0.8358, 0.1701, 0.9996], ["N", 0.172, 0.6713, 0.0144], ["N", 0.3391, 0.0014, 0.014], ["N", 0.1718, 0.1702, 0.0153], ["N", 0.3376, 0.5054, 0.0146], ["N", 0.51, 0.841, 0.0144], ["N", 0.5048, 0.3388, 0.0152], ["N", 0.6691, 0.668, 0.0132], ["N", 0.8373, 0.0048, 0.0143], ["N", 0.6708, 0.1721, 0.014], ["N", 0.8413, 0.5042, 0.0139], ["N", 0.0043, 0.838, 0.0136], ["N", 0.0032, 0.334, 0.0148], ["Ga", 0.1672, 0.6673, 0.0574], ["Ga", 0.3343, 0.9996, 0.0573], ["Ga", 0.1669, 0.1668, 0.058], ["Ga", 0.3343, 0.5008, 0.0576], ["Ga", 0.502, 0.835, 0.0573], ["Ga", 0.501, 0.3346, 0.0578], ["Ga", 0.6665, 0.6668, 0.0569], ["Ga", 0.8335, 0.0007, 0.0572], ["Ga", 0.6671, 0.1671, 0.0572], ["Ga", 0.8345, 0.5005, 0.0572], ["Ga", 0.0008, 0.8342, 0.0571], ["Ga", 0.9999, 0.3331, 0.0577], ["N", 0.0, 0.5, 0.0717], ["N", 0.1667, 0.8333, 0.0717], ["N", 0.0, 0.0, 0.0717], ["N", 0.1667, 0.3333, 0.0717], ["N", 0.3333, 0.6667, 0.0717], ["N", 0.3333, 0.1667, 0.0717], ["N", 0.5, 0.5, 0.0717], ["N", 0.6667, 0.8333, 0.0717], ["N", 0.5, 0.0, 0.0717], ["N", 0.6667, 0.3333, 0.0717], ["N", 0.8333, 0.6667, 0.0717], ["N", 0.8333, 0.1667, 0.0717], ["Ga", 0.0, 0.5, 0.1151], ["Ga", 0.1667, 0.8333, 0.1151], ["Ga", 0.0, 0.0, 0.1151], ["Ga", 0.1667, 0.3333, 0.1151], ["Ga", 0.3333, 0.6667, 0.1151], ["Ga", 0.3333, 0.1667, 0.1151], ["Ga", 0.5, 0.5, 0.1151], ["Ga", 0.6667, 0.8333, 0.1151], ["Ga", 0.5, 0.0, 0.1151], ["Ga", 0.6667, 0.3333, 0.1151], ["Ga", 0.8333, 0.6667, 0.1151], ["Ga", 0.8333, 0.1667, 0.1151], ["N", 0.1667, 0.6667, 0.1292], ["N", 0.3333, 1.0, 0.1292], ["N", 0.1667, 0.1667, 0.1292], ["N", 0.3333, 0.5, 0.1292], ["N", 0.5, 0.8333, 0.1292], ["N", 0.5, 0.3333, 0.1292], ["N", 0.6667, 0.6667, 0.1292], ["N", 0.8333, 1.0, 0.1292], ["N", 0.6667, 0.1667, 0.1292], ["N", 0.8333, 0.5, 0.1292], ["N", 0.0, 0.8333, 0.1292], ["N", 1.0, 0.3333, 0.1292], ["Ga", 0.1667, 0.6667, 0.1726], ["Ga", 0.3333, 1.0, 0.1726], ["Ga", 0.1667, 0.1667, 0.1726], ["Ga", 0.3333, 0.5, 0.1726], ["Ga", 0.5, 0.8333, 0.1726], ["Ga", 0.5, 0.3333, 0.1726], ["Ga", 0.6667, 0.6667, 0.1726], ["Ga", 0.8333, 1.0, 0.1726], ["Ga", 0.6667, 0.1667, 0.1726], ["Ga", 0.8333, 0.5, 0.1726], ["Ga", 0.0, 0.8333, 0.1726], ["Ga", 1.0, 0.3333, 0.1726], ["N", 0.0, 0.5, 0.1868], ["N", 0.1667, 0.8333, 0.1868], ["N", 0.0, 0.0, 0.1868], ["N", 0.1667, 0.3333, 0.1868], ["N", 0.3333, 0.6667, 0.1868], ["N", 0.3333, 0.1667, 0.1868], ["N", 0.5, 0.5, 0.1868], ["N", 0.6667, 0.8333, 0.1868], ["N", 0.5, 0.0, 0.1868], ["N", 0.6667, 0.3333, 0.1868], ["N", 0.8333, 0.6667, 0.1868], ["N", 0.8333, 0.1667, 0.1868], ["Ga", 0.0, 0.5, 0.2301], ["Ga", 0.1667, 0.8333, 0.2301], ["Ga", 0.0, 0.0, 0.2301], ["Ga", 0.1667, 0.3333, 0.2301], ["Ga", 0.3333, 0.6667, 0.2301], ["Ga", 0.3333, 0.1667, 0.2301], ["Ga", 0.5, 0.5, 0.2301], ["Ga", 0.6667, 0.8333, 0.2301], ["Ga", 0.5, 0.0, 0.2301], ["Ga", 0.6667, 0.3333, 0.2301], ["Ga", 0.8333, 0.6667, 0.2301], ["Ga", 0.8333, 0.1667, 0.2301], ["N", 0.1667, 0.6667, 0.2443], ["N", 0.3333, 1.0, 0.2443], ["N", 0.1667, 0.1667, 0.2443], ["N", 0.3333, 0.5, 0.2443], ["N", 0.5, 0.8333, 0.2443], ["N", 0.5, 0.3333, 0.2443], ["N", 0.6667, 0.6667, 0.2443], ["N", 0.8333, 1.0, 0.2443], ["N", 0.6667, 0.1667, 0.2443], ["N", 0.8333, 0.5, 0.2443], ["N", 0.0, 0.8333, 0.2443], ["N", 1.0, 0.3333, 0.2443], ["H", 0.3333, 1.0, 0.2669], ["H", 0.1667, 0.1667, 0.2669], ["H", 0.3333, 0.5, 0.2669], ["H", 0.5, 0.8333, 0.2669], ["H", 0.6667, 0.6667, 0.2669], ["H", 0.6667, 0.1667, 0.2669], ["H", 0.8333, 0.5, 0.2669], ["H", 0.0, 0.8333, 0.2669], ["H", 1.0, 0.3333, 0.2669], ["O", 0.3652, 0.6951, 0.961], ["O", 0.8205, 0.4787, 0.9101], ["Lu", 0.6502, 0.3801, 0.8081], ["Lu", 0.1402, 0.6486, 0.6921], ["O", 0.1117, 0.7641, 0.8478], ["O", 0.0274, 0.2331, 0.841], ["Lu", 0.0248, 0.8671, 0.7565], ["Lu", 0.8545, 0.0489, 0.8678], ["Lu", 0.535, 0.6268, 0.8774], ["Lu", 0.3344, 0.494, 0.6907], ["Lu", 0.7478, 0.2696, 0.9285], ["O", 0.814, 0.8342, 0.775], ["Lu", 0.8592, 0.5306, 0.7463], ["O", 0.8422, 0.174, 0.723], ["O", 0.1734, 0.8371, 0.958], ["O", 0.485, 0.4814, 0.9582], ["O", 0.5168, 0.0092, 0.9576], ["O", 0.6281, 0.7412, 0.8359], ["O", 0.6962, 0.6936, 0.9058], ["O", 0.6738, 0.3569, 0.9601], ["O", 0.4819, 0.4239, 0.8958], ["Lu", 0.4294, 0.2379, 0.8736], ["O", 0.3974, 0.6669, 0.9015], ["O", 0.2061, 0.3278, 0.7246], ["Lu", 0.8371, 0.3247, 0.6876], ["Lu", 0.0487, 0.3415, 0.7467], ["Lu", 0.9991, 0.1857, 0.9334], ["O", 0.5611, 0.1952, 0.9016], ["O", 0.2874, 0.3296, 0.7922], ["O", 0.9922, 0.4911, 0.6624], ["O", 0.7508, 0.5527, 0.8398], ["O", 0.3119, 0.1444, 0.6608], ["O", 0.3428, 0.1702, 0.9621], ["Lu", 0.3975, 0.3164, 0.7534], ["Lu", 0.8609, 0.8496, 0.9324], ["Lu", 0.2831, 0.741, 0.8716], ["O", 0.4897, 0.4981, 0.6617], ["O", 0.7874, 0.652, 0.7216], ["O", 0.3875, 0.9135, 0.8992], ["Lu", 0.4944, 0.8403, 0.6864], ["Lu", 0.2213, 0.533, 0.935], ["Lu", 0.8247, 0.0051, 0.6866], ["O", 0.6097, 0.4981, 0.7764], ["O", 0.002, 0.0248, 0.9599], ["O", 0.9651, 0.175, 0.7803], ["O", 0.6597, 0.9473, 0.8916], ["O", 0.2717, 0.5682, 0.8437], ["O", 0.8082, 0.6459, 0.6611], ["Lu", 0.3133, 0.524, 0.8016], ["Lu", 0.3251, 0.3087, 0.9338], ["O", 0.4814, 0.989, 0.66], ["O", 0.4861, 0.1976, 0.7776], ["Lu", 0.8901, 0.2695, 0.8128], ["O", 0.9422, 0.6749, 0.7845], ["O", 0.989, 0.4696, 0.7216], ["O", 0.5386, 0.2042, 0.8375], ["O", 0.8276, 0.1638, 0.661], ["Lu", 0.0963, 0.6511, 0.8075], ["Lu", 0.6595, 0.5113, 0.9319], ["O", 0.988, 0.7741, 0.901], ["Lu", 0.4101, 0.8261, 0.7525], ["O", 0.9585, 0.4583, 0.8391], ["O", 0.6903, 0.8452, 0.958], ["O", 0.178, 0.323, 0.6645], ["Lu", 0.8109, 0.7471, 0.8182], ["Lu", 0.6299, 0.1732, 0.7505], ["Lu", 0.3487, 0.0316, 0.8091], ["O", 0.0613, 0.748, 0.7233], ["O", 0.3276, 0.6771, 0.7174], ["O", 0.2549, 0.108, 0.8417], ["O", 0.6623, 0.8483, 0.6612], ["Lu", 0.81, 0.0054, 0.7538], ["Lu", 0.4666, 0.1388, 0.6869], ["Lu", 0.1723, 0.1571, 0.6925], ["O", 0.3236, 0.6597, 0.6624], ["O", 0.1078, 0.5848, 0.8986], ["O", 0.4759, 0.7026, 0.7786], ["Lu", 0.1157, 0.1394, 0.8118], ["O", 0.1779, 0.3396, 0.9609], ["O", 0.9897, 0.9913, 0.6631], ["O", 0.2744, 0.8245, 0.785], ["O", 0.6243, 0.9969, 0.7734], ["O", 0.4909, 0.4955, 0.7212], ["O", 0.9493, 0.9418, 0.8393], ["O", 0.7284, 0.0802, 0.8335], ["O", 0.6847, 0.3452, 0.7193], ["Lu", 0.53, 0.8469, 0.9321], ["O", 0.791, 0.3462, 0.7798], ["O", 0.2685, 0.1129, 0.9035], ["O", 0.1315, 0.8041, 0.664], ["O", 0.0386, 0.5051, 0.9596], ["O", 0.9716, 0.0208, 0.9007], ["Lu", 0.0993, 0.9572, 0.875], ["O", 0.1826, 0.3523, 0.906], ["Lu", 0.3444, 0.0129, 0.936], ["Lu", 0.0103, 0.6551, 0.9363], ["Lu", 0.5681, 0.0536, 0.8704], ["O", 0.6566, 0.8575, 0.7212], ["O", 0.3393, 0.1684, 0.7188], ["Lu", 0.0818, 0.3984, 0.8718], ["Lu", 0.6453, 0.4955, 0.6886], ["O", 0.4893, 0.9996, 0.7202], ["O", 0.4263, 0.9022, 0.8376], ["O", 0.975, 0.9811, 0.7209], ["O", 0.6507, 0.319, 0.6631], ["O", 0.8425, 0.6715, 0.9584], ["O", 0.8908, 0.2368, 0.8953], ["Lu", 0.6276, 0.6681, 0.7488], ["Lu", 0.9603, 0.8018, 0.6877], ["O", 0.1699, 0.0193, 0.7834], ["Lu", 0.9152, 0.5867, 0.8706], ["Lu", 0.5766, 0.8786, 0.8143], ["O", 0.1208, 0.4869, 0.784], ["O", 0.8401, 0.1871, 0.9587]]}, "definitions": "The barrier for holes is the channel's valence edge less the insulator's, and that for electrons is the insulator's conduction edge less the channel's. By our own rule, the glass's valence edge passes over one filled level for every 20 anions, which in oxides usually puts it 0.2 to 0.7 eV under the highest, and with nitrogen can put it further. Its conduction edge passes over up to as many empty levels that are spread over fewer than ten atoms.", "run_times": ["r²SCAN and HSE06 on the channel's crystal (4 atoms): 11 s on 16 vCPUs (Intel Xeon).", "melt, quench and vibrations of the glass with PET-MAD, 6 runs (100 atoms): 776 to 1,995 s each on 4 vCPUs (AMD EPYC, Intel Xeon).", "r²SCAN relaxation of the glass in the DFT code, 6 runs (100 atoms): 135 to 831 s each on 16 vCPUs (AMD EPYC).", "levels of the glass in the DFT code, once with HSE06 and twice with dielectric-dependent PBE0, 6 runs (100 atoms): 531 to 915 s each on 16 vCPUs (AMD EPYC, Intel Xeon).", "melt and quench of the insulator on the channel with PET-MAD, 10 runs (282 atoms): 927 to 1,490 s each on 16 vCPUs (AMD EPYC, Intel Xeon).", "r²SCAN relaxation of the stack in the DFT code, 10 runs (372 atoms): 522 to 784 s each on 16 vCPUs (AMD EPYC, Intel Xeon)."]}